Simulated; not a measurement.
{"title": "On chlorinated monoclinic HfO₂(-111), with 9.2 Cl per nm², one Hf atom takes 2 N₂H₄", "sort": "ligand addition", "process": "A model of a step in thermal atomic layer etching. Materials and reagents are varied systematically, so this pair needn't be a known or workable etch.", "surface": "chlorinated monoclinic HfO₂(-111), with 9.2 Cl per nm². The reacting atom is one of the top Hf atoms, chosen for its bonds to Cl. As prepared it has 4 O and 3 Cl as neighbours, of which no Cl is terminal. But the starting surface here is a rebuilt form that a search found, 0.76 eV below the prepared one in r²SCAN+rVV10, in which the Hf atom has already come out onto the surface, 3.2 Å from its site, and has 5 Cl and 1 O as neighbours. Some O and Cl have also changed sites.", "notation": "Each energy is that of its equation's right side less the left, so it's negative where energy is released. What isn't in square brackets is a gas.", "series": [{"series": "On chlorides, heavier halides and chlorinated surfaces, a metal atom takes 2 N₂H₄", "what_changes": "the surface", "here": "chlorinated monoclinic HfO₂(-111), with 9.2 Cl per nm²"}, {"series": "On chlorinated monoclinic HfO₂(-111), with 9.2 Cl per nm², one Hf atom takes 2 of a neutral base", "what_changes": "the ligand", "here": "N₂H₄"}, {"series": "On chlorinated monoclinic HfO₂(-111), with 9.2 Cl per nm², one Hf atom takes one N₂H₄ after another", "what_changes": "their number", "here": 2}], "method": {"slab": "The slab was cut from the bulk crystal, with 3 trilayers, of which the lowest is held. Some of the top layer's O were each exchanged for two Cl, at places that were sought with the learned potential PET-MAD and ranked in r²SCAN+rVV10. Its back has the same ending, which is held too. For this record DFT relaxed all but the 42 held atoms of the slab's 120 (Hf₃₆O₆₀Cl₂₄), in a periodic cell of 11.87 by 12.09 Å at 114° (1.31 nm²) that is 30 Å high.", "dft": "Plane-wave PAW DFT in our DFT code, with a cutoff of 570 eV (around which the plane waves fade out), the Γ point alone, Gaussian smearing of 0.02 eV and a dipole correction. Each gas is one molecule in a box, at the same cutoff. Structures were converged on r²SCAN+rVV10's own forces, to 0.03 eV/Å unless a doubt says otherwise, by our optimiser, in which a learned potential only chooses the next point. Each energy is then a single point with a search for lower electronic states, magnetic ones included. The values in HSE06-D3(BJ), rev-vdW-DF2, RPBE and ωB97M-V are such single points on r²SCAN+rVV10's structures, and not those methods' own minima or saddles. RPBE has no dispersion term, so can put a state that dispersion binds, as it does a large adsorbed molecule, far too high.", "search": "Each changed surface was searched with the potential PET-MAD-S 1.6, learned from r²SCAN without spin, with D3(BJ) added, in 288 to 624 relaxations from random starts, short hot dynamics, ligands placed anew and hops of anions. Only forms in which every ligand is whole and bonded to the reacting atom, and no other metal atom has moved by over 1.6 Å, were counted. Those counts include a deeper search, from new starts and with more moves of anions, for the starting surface, the surface with 1 N₂H₄ on its Hf atom, the surface with 2 N₂H₄ on its Hf atom and the surface without its Hf atom and 4 Cl. The prepared surface stays the start unless DFT puts another form over 0.1 eV lower. The vacancy was also searched without the limit on moves, which gained 0.1 eV at most. More starts were then made from these states' forms and their relatives' (with other ligands, or more or fewer, on this slab or a like one), and most were first relaxed and ranked with a second learned potential. Such a start led DFT to the given form of [the starting surface] and [the surface with 2 N₂H₄ on its Hf atom]. This record's counts and times leave out that ranking, and the starts that weren't kept. Molecules' shapes and spins were searched with the learned potential OrbMol-v2. DFT relaxed the lowest one or few of each, and its own lowest is given. A lower form may exist."}, "known_errors": ["This sort of step hasn't been checked against measurements on surfaces.", "A search with twice the effort and another seed led DFT to a form of one of the changed surfaces over 0.1 eV lower in 11 of 46 repeated cases (by up to 1.33 eV). Those repeats were made without any deeper search. On halides, slabs with 1.5 to 2.1 times the atoms changed 12 cases' energies by 0.076 eV on average (2.1% of their mean size), and by at most 0.22. VASP, on the same structures and where it found the same total moments, changed 26 cases' energies by 0.035 eV on average (1.3% of their mean size), and by at most 0.18. A finer k-mesh changed 24 cases' energies by 0.007 eV on average (0.2% of their mean size), and by at most 0.08.", "With two or more ligands on the atom, one search alone can miss a far lower form. ", "Molecules and crystals passed our check of the changes between like cases, against measured or tabulated enthalpies, which include the vibrations that these energies lack. r²SCAN+rVV10's mean errors, with their shares of the enthalpies' mean size, were 0.17 eV (5%) for 19 sublimations of halides, 0.10 eV (9%) for 13 gaseous dimers and adducts, 0.31 eV (33%) for 9 gas reactions that each exchange two to four F for Cl (half of it from InF₃ alone) and 0.33 eV (35%) for 4 reactions that form gaseous acetylacetonates. In the first two groups its values mostly lie above the enthalpies. On r²SCAN+rVV10's structures the four shares were 4, 8, 50 and 52% in HSE06-D3(BJ); 11, 10, 39 and 46% in rev-vdW-DF2; 43, 42, 41 and 53% in RPBE; 4, 5, 35 and 24% in ωB97M-V.", "Energies are electronic ones, extrapolated to no smearing, with no zero-point, thermal or entropy terms and no spin–orbit coupling. They hold for this slab and coverage, and the slab's size wasn't varied for this case.", "These are differences between minima. No barrier was calculated, nor any decomposition of the ligands, and each gas is the one written molecule, though some would condense or form larger ones."], "doubts": ["Its Cl are crowded, as close as about 3 Å, so taking one off also releases strain."], "values": [{"quantity": "energy to take up the last ligand", "definition": "[the surface with 1 N₂H₄ on its Hf atom] + N₂H₄ → [the surface with 2 N₂H₄ on its Hf atom]", "eV": {"r²SCAN+rVV10": -1.29, "HSE06-D3(BJ)": -1.22, "rev-vdW-DF2": -1.2, "RPBE": -0.71, "ωB97M-V": -1.26}, "agreement": "The 4 methods with dispersion agree on the sign, and span 0.09 eV, or 7% of r²SCAN+rVV10's value. RPBE, without dispersion, has the same sign as r²SCAN+rVV10."}, {"quantity": "energy for the atom to leave with its ligands", "definition": "[the surface with 2 N₂H₄ on its Hf atom] → [the surface without its Hf atom and 4 Cl] + HfCl₄(N₂H₄)₂", "eV": {"r²SCAN+rVV10": 2.42, "HSE06-D3(BJ)": 2.64, "rev-vdW-DF2": 2.12, "ωB97M-V": 2.49}}, {"quantity": "energy for the atom to leave as its plain halide", "definition": "[the starting surface] → [the surface without its Hf atom and 4 Cl] + HfCl₄", "eV": {"r²SCAN+rVV10": 2.27, "HSE06-D3(BJ)": 2.53, "rev-vdW-DF2": 1.85, "RPBE": 0.02, "ωB97M-V": 2.51}, "agreement": "The 4 methods with dispersion agree on the sign, and span 0.68 eV, or 30% of r²SCAN+rVV10's value."}, {"quantity": "energy of the whole removal from this site", "definition": "[the starting surface] + 2 N₂H₄ → [the surface without its Hf atom and 4 Cl] + HfCl₄(N₂H₄)₂", "eV": {"r²SCAN+rVV10": -0.05, "HSE06-D3(BJ)": 0.35, "rev-vdW-DF2": -0.2, "RPBE": -1.18, "ωB97M-V": 0.21}, "agreement": "The 4 methods with dispersion disagree on the sign, and span 0.55 eV. RPBE, without dispersion, has the same sign as r²SCAN+rVV10."}], "notes": ["With 1 N₂H₄, 1 of the surface's own O has changed site. That state's energy includes this, on which the methods can differ much.", "With 1 N₂H₄, the Hf atom has moved 4.6 Å from its place in the rebuilt surface, and is already partly removed.", "With 2 N₂H₄, 1 of the surface's own O has changed site. That state's energy includes this, on which the methods can differ much.", "With 2 N₂H₄, the Hf atom has moved 5.1 Å from its place in the rebuilt surface, and is already partly removed.", "Around the vacancy, 1 of the surface's own O has changed site. That state's energy includes this, on which the methods can differ much."], "states": {"about": "All of these are r²SCAN+rVV10's, unless a key names another method. An atom's number is its place in the cell, and a bonded neighbour is any atom within about 1.3 times the sum of the covalent radii. A slab's gap and edges are those of the whole thin slab at its k-points, surface states and underside included, so they aren't the material's own. Where a molecule has no bound empty level, its LUMO is a state of its box. The dipole is the whole cell's, and is positive where its positive end is on top. Numbers differ from state to state. Positions are those of the reacting atom, its ligands and their bonded neighbours, or of the atoms around a vacancy, with the vacuum along +z.", "each": [{"state": "the starting surface", "formula": "Hf₃₆O₆₀Cl₂₄", "other_starts_relaxed_by_dft_lie_higher_by_eV": [0.72, 0.72, 0.75, 0.76], "bonded_neighbours_Å": {"Hf107": "O104 2.06, Cl109 2.29, Cl110 2.34, Cl120 2.50, Cl114 2.52, Cl116 2.86"}, "bonds_that_tie_it_to_the_surface_Å": {"Hf107": [2.06, 2.5, 2.52, 2.86]}, "bader_charges_e": {"Hf107": 2.5}, "gap_eV": {"r²SCAN+rVV10": 3.55, "HSE06-D3(BJ)": 4.51}, "band_edges_from_the_vacuum_eV": {"r²SCAN+rVV10": {"highest_filled": -7.9, "lowest_empty": -4.36}, "HSE06-D3(BJ)": {"highest_filled": -8.5, "lowest_empty": -4.0}}, "dipole_e_Å": -0.1, "positions_Å": "O104 6.71 9.08 15.71; Hf107 6.29 8.54 17.65; Cl109 7.94 8.76 19.23; Cl110 4.61 7.65 19.00; Cl114 7.03 6.25 16.92; Cl116 3.93 8.69 16.04; Cl120 5.54 10.93 17.63"}, {"state": "the surface with 1 N₂H₄ on its Hf atom", "formula": "Hf₃₆N₂H₄O₆₀Cl₂₄", "other_starts_relaxed_by_dft_lie_higher_by_eV": [0.38, 0.51, 1.18, 1.29], "bonded_neighbours_Å": {"Hf107": "Cl114 2.33, Cl111 2.34, Cl109 2.35, Cl113 2.56, Cl117 2.60, N121 2.35"}, "bonds_that_tie_it_to_the_surface_Å": {"Hf107": [2.56, 2.6]}, "ligands'_bonds_to_metal_atoms_Å": ["N₂H₄: N121–Hf107 2.35, N122–Hf108 2.49"], "rise_from_its_starting_place_Å": 1.31, "bader_charges_e": {"Hf107": 2.47, "N121": -0.82, "sum over the ligands": 0.11}, "gap_eV": {"r²SCAN+rVV10": 3.62, "HSE06-D3(BJ)": 4.61}, "dipole_e_Å": 0.17}, {"state": "the surface with 2 N₂H₄ on its Hf atom", "formula": "Hf₃₆N₄H₈O₆₀Cl₂₄", "other_starts_relaxed_by_dft_lie_higher_by_eV": [0.12, 0.4, 0.41, 0.86, 0.93, 1.01], "bonded_neighbours_Å": {"Hf107": "N121 2.33, N127 2.41, Cl120 2.34, Cl117 2.34, Cl110 2.37, Cl119 2.53"}, "bonds_that_tie_it_to_the_surface_Å": {"Hf107": [2.53]}, "ligands'_bonds_to_metal_atoms_Å": ["N₂H₄: N121–Hf107 2.33", "N₂H₄: N127–Hf107 2.41, N128–Hf108 2.44"], "rise_from_its_starting_place_Å": 2.1, "bader_charges_e": {"Hf107": 2.49, "N121": -0.85, "N127": -0.83, "sum over the ligands": 0.16}, "gap_eV": {"r²SCAN+rVV10": 3.54, "HSE06-D3(BJ)": 4.61}, "band_edges_from_the_vacuum_eV": {"r²SCAN+rVV10": {"highest_filled": -7.44, "lowest_empty": -3.9}, "HSE06-D3(BJ)": {"highest_filled": -8.15, "lowest_empty": -3.54}}, "dipole_e_Å": 0.24, "positions_Å": "Hf107 -1.55 6.21 19.75; Hf108 -1.28 3.52 15.23; Cl110 0.14 4.57 20.06; Cl117 -3.21 5.47 21.22; Cl119 -0.50 6.91 17.55; Cl120 -0.70 8.04 20.92; N121 -3.10 7.68 18.83; N122 -4.06 8.29 19.72; H123 -2.55 8.40 18.35; H124 -3.66 7.22 18.10; H125 -3.57 8.51 20.58; H126 -4.35 9.17 19.31; N127 -2.54 4.56 18.30; N128 -1.72 3.57 17.63; H129 -3.12 5.00 17.58; H130 -3.20 4.06 18.89; H131 -2.18 2.66 17.73; H132 -0.85 3.53 18.16"}, {"state": "N₂H₄", "formula": "N₂H₄", "other_starts_relaxed_by_dft_lie_higher_by_eV": [0.12], "bader_charges_e": {"N1": -0.69}}, {"state": "the surface without its Hf atom and 4 Cl", "formula": "Hf₃₅O₆₀Cl₂₀", "other_starts_relaxed_by_dft_lie_higher_by_eV": [0.0, 0.34, 0.34, 0.5], "bonded_neighbours_Å": {"Cl115": "Hf94 2.48, Hf101 2.60", "O104": "Hf88 1.93, Hf101 1.98", "Hf101": "O104 1.98, O98 1.98, O77 2.00, O93 2.15, O87 2.29, Cl115 2.60", "Hf94": "O99 2.06, O85 2.11, O82 2.12, O93 2.16, O73 2.22, Cl115 2.48, Cl111 2.68", "Cl108": "Hf59 2.53, Hf89 2.55", "Cl109": "Hf95 2.54, Hf100 2.62", "Hf89": "O105 2.04, O80 2.05, O85 2.20, O83 2.25, O71 2.34, Cl114 2.38, Cl108 2.55", "Hf88": "O104 1.93, O84 2.08, O92 2.14, O79 2.20, O72 2.24, O87 2.26, Cl113 2.69"}, "gap_eV": {"r²SCAN+rVV10": 3.48, "HSE06-D3(BJ)": 4.45}, "dipole_e_Å": 0.34, "positions_Å": "Hf88 2.24 9.04 14.48; Hf89 7.80 5.41 14.71; Hf94 8.46 9.37 14.71; Hf101 5.12 10.62 14.81; O104 3.85 9.27 15.52; Cl108 5.81 6.82 13.96; Cl109 3.71 5.14 16.27; Cl115 6.57 9.03 16.29"}, {"state": "HfCl₄(N₂H₄)₂", "formula": "HfN₄H₈Cl₄", "other_starts_relaxed_by_dft_lie_higher_by_eV": [0.08], "bonded_neighbours_Å": {"Hf1": "Cl4 2.35, Cl5 2.36, Cl3 2.41, Cl2 2.42, N6 2.37, N12 2.40"}, "bader_charges_e": {"Hf1": 2.49, "Cl2": -0.68, "Cl3": -0.68, "Cl4": -0.64, "Cl5": -0.65, "N6": -0.81, "N12": -0.8}, "homo_lumo_gap_eV": {"r²SCAN+rVV10": 4.32, "HSE06-D3(BJ)": 5.43}, "positions_Å": "Hf1 8.06 8.74 9.23; Cl2 9.75 9.27 10.88; Cl3 7.00 8.82 7.06; Cl4 8.11 6.41 9.50; Cl5 6.20 9.52 10.45; N6 9.97 8.51 7.85; N7 10.24 9.31 6.65; H8 9.96 7.54 7.53; H9 10.81 8.58 8.42; H10 9.36 9.27 6.13; H11 10.30 10.26 7.00; N12 8.41 11.07 8.72; N13 9.76 11.57 8.67; H14 7.99 11.21 7.81; H15 7.84 11.56 9.41; H16 9.75 12.59 8.73; H17 10.21 11.22 9.51"}, {"state": "HfCl₄", "formula": "HfCl₄", "bonded_neighbours_Å": {"Hf1": "Cl5 2.30, Cl4 2.30, Cl2 2.30, Cl3 2.30"}, "bader_charges_e": {"Hf1": 2.39, "Cl5": -0.6}}]}, "run_times": ["r²SCAN+rVV10 relaxation in our DFT code, with the learned potential PET-MAD choosing the steps, 29 runs (115 to 132 atoms): 49 to 265 s each on 16 vCPUs (AMD EPYC, AMD EPYC 9755, Intel Xeon, Intel Xeon 6975P-C).", "r²SCAN+rVV10 single point in our DFT code, with a search for lower electronic states, 29 runs (115 to 132 atoms): 109 to 471 s each on 16 vCPUs (AMD EPYC, AMD EPYC 9755, Intel Xeon).", "search for low forms with the learned potential PET-MAD and D3(BJ), 6 runs (115 to 132 atoms): 890 to 3,883 s each on 16 vCPUs (AMD EPYC, Intel Xeon).", "search for low forms with the learned potential PET-MAD and D3(BJ), 3 runs (115 to 120 atoms): 1,703 to 2,134 s each on 32 vCPUs (AMD EPYC, Intel Xeon).", "rev-vdW-DF2 single point in our DFT code, with a search for lower electronic states, 5 runs (115 to 132 atoms): 59 to 176 s each on 16 vCPUs (AMD EPYC, AMD EPYC 9755).", "RPBE single point in our DFT code, with a search for lower electronic states, 5 runs (115 to 132 atoms): 42 to 152 s each on 16 vCPUs (AMD EPYC, AMD EPYC 9755).", "HSE06-D3(BJ) single point in our DFT code, with a search for lower electronic states, 2 runs (120 to 132 atoms): 22 to 26 s each on one H100.", "ωB97M-V single point in our DFT code, with a search for lower electronic states, 2 runs (120 to 132 atoms): 77 to 89 s each on one H100.", "HSE06-D3(BJ) single point in our DFT code, with a search for lower electronic states, 2 runs (115 to 126 atoms): 547 to 856 s each on 16 vCPUs (AMD EPYC, Intel Xeon).", "a run of our DFT code that needed more memory (126 atoms): 1,682 s on 16 vCPUs (AMD EPYC).", "ωB97M-V single point in our DFT code, with a search for lower electronic states (126 atoms): 2,211 s on 32 vCPUs (Intel Xeon).", "search for a molecule's low forms with the learned potential OrbMol-v2, 3 runs (5 to 17 atoms): 9 to 32 s each on 8 vCPUs (AMD EPYC, Intel Xeon).", "r²SCAN+rVV10 relaxation of a molecule in our DFT code, with the learned potential OrbMol-v2 choosing the steps, 5 runs (5 to 17 atoms): 17 to 35 s each on 16 vCPUs (AMD EPYC).", "r²SCAN+rVV10 single point of a molecule in our DFT code, with a search for lower electronic states, 3 runs (5 to 6 atoms): 27 to 41 s each on 8 vCPUs (AMD EPYC).", "rev-vdW-DF2 single point of a molecule in our DFT code, with a search for lower electronic states, 2 runs (5 to 6 atoms): 23 to 45 s each on 8 vCPUs (AMD EPYC).", "RPBE single point of a molecule in our DFT code, with a search for lower electronic states, 2 runs (5 to 6 atoms): 12 to 24 s each on 8 vCPUs (AMD EPYC).", "HSE06-D3(BJ) single point of a molecule in our DFT code, with a search for lower electronic states (6 atoms): 21 s on 8 vCPUs (AMD EPYC).", "ωB97M-V single point of a molecule in our DFT code, with a search for lower electronic states (6 atoms): 74 s on 8 vCPUs (AMD EPYC).", "HSE06-D3(BJ) single point in our DFT code, with a search for lower electronic states (115 atoms): 23 s on one H200.", "ωB97M-V single point in our DFT code, with a search for lower electronic states (115 atoms): 60 s on one H200.", "r²SCAN+rVV10 single point of a molecule in our DFT code, with a search for lower electronic states, 2 runs (17 atoms): 49 to 56 s each on 16 vCPUs (AMD EPYC).", "rev-vdW-DF2 single point of a molecule in our DFT code, with a search for lower electronic states (17 atoms): 45 s on 16 vCPUs (Intel Xeon).", "RPBE single point of a molecule in our DFT code, with a search for lower electronic states (17 atoms): 24 s on 16 vCPUs (Intel Xeon).", "HSE06-D3(BJ) single point of a molecule in our DFT code, with a search for lower electronic states (17 atoms): 156 s on 16 vCPUs (Intel Xeon).", "ωB97M-V single point of a molecule in our DFT code, with a search for lower electronic states (17 atoms): 240 s on 16 vCPUs (Intel Xeon).", "HSE06-D3(BJ) single point of a molecule in our DFT code, with a search for lower electronic states (5 atoms): 12 s on one H100.", "ωB97M-V single point of a molecule in our DFT code, with a search for lower electronic states (5 atoms): 16 s on one H200.", "ωB97M-V single point in our DFT code, with a search for lower electronic states (115 atoms): 2,744 s on 16 vCPUs (AMD EPYC)."]}